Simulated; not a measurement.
{"formula": "Nb2B", "space_group": "I4/mcm", "property": "plasma frequency and Fermi velocity", "method": {"name": "r²SCAN", "program": "The DFT code and BoltzTraP2 26.3.1", "known_error": "In our tests on 28 metals, its plasma frequencies missed the measured ones by 13% in the median and were mostly too high, most of all in the magnets Fe and FeSn, at 1.7 and 2.6 times the measured."}, "notes": ["BoltzTraP2 interpolated the bands from 244 irreducible k-points. The sums over the Fermi surface are at 300 K, without spin–orbit coupling. The plasma frequency is Drude's, unscreened. All electrons are taken to have one mean free path λ, which isn't calculated. Correlations that make electrons heavier are left out."], "values": {"plasma_frequency_eV": 4.48, "rms_fermi_velocity_1e5_m_per_s": 4.38, "resistivity_times_mean_free_path_1e-16_ohm_m2": 11.6, "lowest_plasma_frequency_eV": 4.04, "highest_plasma_frequency_eV": 5.25, "resistivity_times_mean_free_path_along_best_axis_1e-16_ohm_m2": 8.02, "resistivity_times_mean_free_path_along_worst_axis_1e-16_ohm_m2": 14.9}, "structure": {"cell": {"a": 5.797, "c": 4.906}, "sites": [["Nb", "8h", 0.1671, 0.6671, 0], ["B", "4a", 0, 0, 0.25]], "relaxed_in": "r²SCAN", "starting_structure": "a calculated one from the Alexandria database"}, "ground_state": {"method": "r²SCAN", "program": "dft", "energy_above_hull_meV_per_atom": 91, "magnetic_order": "none"}, "notes_on_the_results": {"notes": ["The plasma frequency is 4.04 eV in the ab plane and 5.25 along c, with a root mean square of 4.48. On their own k-mesh, these sums have 0.55 states per eV and atom at the Fermi level.", "The resistivity times λ is 14.9 × 10⁻¹⁶ Ω m² in the ab plane and 8.02 along c, with a harmonic mean of 11.6."]}, "run_times": {"this_property": ["r²SCAN single point with band energies, 3 runs (6 atoms, 8×8×8 k-mesh): from 10 s (bands at 94 k-points) to 18 s (bands at 320 k-points) on 4 vCPUs (AMD EPYC), summing to 42 s.", "BoltzTraP2, band interpolation and Boltzmann transport, 2 runs (6 atoms): 6 s (4 bands, 94 irreducible k-points) and 8 s (5 bands, 244 irreducible k-points) on 4 vCPUs (AMD EPYC).", "Together these used 3.7 vCPU-minutes."]}}